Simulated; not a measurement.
{"formula": "Ca2Pd3PtGa4", "space_group": "P-4m2", "property": "Bader charges", "method": {"name": "r²SCAN, with Bader's analysis of the density", "program": "our DFT code", "known_error": "In our tests on over 100 crystals, our DFT code's and VASP's mean charges of an element differed by 0.01 e in the median, and by about 0.3 e at most, in perchlorates, where our DFT code's match a calculation with all the electrons."}, "notes": ["Sites are numbered by element in the order of the structure's list, and are given only where an element's atoms differ by 0.05 e or more.", "A Bader charge is not an oxidation state: in a salt it's usually smaller, and in an alloy it also counts how the atoms share the space.", "Our own script averages the atoms' charges, and gives any maximum of the density on a bond between two like atoms of a non-metal or metalloid to those atoms.", "Electrons between the atoms, as in an electride, count as an atom's unless the density has a maximum there.", "The values leave out spin–orbit coupling."], "values": {"mean_charges_e": {"Ca": 1.44, "Pd": -0.95, "Pt": -1.07, "Ga": 0.26}, "charges_of_unlike_sites_e": {"Pd1": -0.56, "Pd2": -1.14}, "mean_basin_volumes_Å3": {"Ca": 13.8, "Pd": 22.9, "Pt": 24.2, "Ga": 16.4}}, "structure": {"cell": {"a": 4.157, "c": 10.782}, "sites": [["Ca", "2g", 0, 0.5, 0.2503], ["Pd", "1a", 0, 0, 0], ["Pd", "2g", 0, 0.5, 0.6367], ["Pt", "1b", 0.5, 0.5, 0], ["Ga", "1c", 0.5, 0.5, 0.5], ["Ga", "1d", 0, 0, 0.5], ["Ga", "2g", 0, 0.5, 0.8684]], "relaxed_in": "r²SCAN", "starting_structure": "a calculated one from the Alexandria database"}, "ground_state": {"method": "r²SCAN", "program": "our DFT code", "energy_above_hull_meV_per_atom": 29, "magnetic_order": "none"}, "run_times": {"this_property": ["Our DFT code, r²SCAN single point with Bader charges (10 atoms, 486 k-points): 45 s on 4 vCPUs (AMD EPYC)."]}}